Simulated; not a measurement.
{"property": "hyperfine couplings of a paramagnetic defect, as ESR and ENDOR would see them", "host": "θ-Al₂O₃", "formula": "Al2O3", "defect": "F on a site of O next to a vacancy of O", "symbol": "F_O–v_O", "charge": 0, "spin_S": "1/2", "lies_on": "site 1 of O's 3 kinds (3 Al at a mean 1.83 Å in the crystal) and site 3 of O's 3 kinds (3 Al at a mean 1.79 Å in the crystal)", "method": "Every coupling is calculated by DFT, and not measured, in the plane-wave PAW program VASP 6.6.1 (a patched build), with the tensors as in Szász, Hornos, Marsman and Gali (Phys. Rev. B 88, 075202). Each is under its method's name: the screened hybrid HSE06; DD-PBE0, an unscreened hybrid with a share of 1/ε∞ = 0.332 of exact exchange (with ε∞ from r²SCAN in our DFT code); the meta-GGA r²SCAN; or the GGA PBEsol. With less exact exchange a trapped carrier tends to spread further. The cell has 190 sites, on r²SCAN's lattice from our DFT code, with the Γ point alone, a cutoff of 400 eV and the PAW files Al_GW, F and O. The starting structure and the spin came from an earlier search over sites, shapes and spins, in r²SCAN and HSE06 in our DFT code. HSE06 relaxed it at that spin, aiming at forces under 0.05 eV/Å. Each method was then made self-consistent at that one structure and spin, from HSE06's orbitals. The contact term includes VASP's perturbative term for the core's polarisation at F and O, which VASP finds with a GGA's potential in every method. It leaves out the frozen core's polarisation at Al. The calculation is scalar-relativistic, with no spin–orbit coupling, and so has no g shift and no orbital term. It has no vibrations either. Nuclear spins, moments and abundances are from EasySpin's table, after Stone (IAEA INDC(NDS)-0658 and 0650).", "lab_check": "For nuclei other than transition-metal guests' own, the method passed its check against 73 measured couplings of 45 centres: HSE06's median error in a coupling's size was 7%, with 65 within 30%. DD-PBE0's was 7%, r²SCAN's 10% and PBEsol's 19%. HSE06's median error in 16 measured quadrupole couplings' sizes was 8%, and 58 of 71 centres had the point group of their source's model. Signs weren't checked, and many of the measured values were read from abstracts or from others' tables. Another 8 measured centres have no finished calculation.", "known_error": "In tests in HSE06 on a few centres, the largest coupling of the atom with the most spin changed by up to 7% in a cell twice as large (5 centres, in SiC, AlN, Si₃N₄ and HfO₂), by up to 3% with a higher cutoff and finer grids (9 centres), and by under 1% when relaxed further (10). In the first two of those tests, weaker couplings changed by up to 11% and 6%. All of those were at the Γ point. For five more centres in smaller cells of InGaZnO₄, In₂O₃ and ZnO, three of them at a mean-value point, the higher cutoff and finer grids changed none by over 4%. In narrower gaps the spin reaches further, and the errors are larger: for Se⁺ in Si, in PBEsol, 512 sites on a mesh changed the nearest Si's coupling by about 20%, and a weaker one by over a factor of two. Each PAW file was tested on a few small radicals or free ions, against all-electron X2C in PySCF in the same functional, with the coupling's operator by our own code. Each isotope below has VASP's error in a for the worst test with s-like spin, and for the worst with pure p or d spin, whose a comes from polarisation alone, where there was such a test. Those errors are percentages of the all-electron HSE06 value, and a positive one lies on the side away from zero. With p or d spin, much of r²SCAN's and PBEsol's difference from HSE06 in a is this error in the core's treatment, so b and the atoms' spins compare the functionals more fairly. The field gradients weren't tested in that way. Quadrupole couplings of B, Zn, Ga, Ge and In may be somewhat off. Searching 61 defects again, with three times the random moves, found a lower state at 7 of their 183 stable charges (4%).", "definitions": "Couplings are for H = S·A·I, with the state's whole spin S, and include the sign of the isotope's magnetic moment. The isotropic part a is the contact term. The axial part b is half of the dipolar principal value of largest size, so an axial tensor has a + 2b along its axis and a − b across it. At g = 2, 28.0 MHz splits a line by 1 mT. Vzz is the electric field gradient's principal value of largest size, and η is |Vxx − Vyy|/|Vzz|. In the methods other than HSE06, b and Vzz are from the principal values whose axes lie nearest to HSE06's. An atom's spin is the net spin, in electrons, of all the space that is nearer to it than to any other atom, so a vacancy's is shared among its neighbours. The parts by angular momentum are those within its PAW sphere, which misses much of a diffuse orbital and can take in some of a neighbour's. Places are in Å from the defect's middle. They and the axes are in the Cartesian frame of the primitive cell below. A small v is a vacancy.", "notes": ["The quadrupole coupling of Al may be somewhat too small, through its PAW file."], "structure_in_HSE06": {"in_words": "One F lies on a 3-fold site of O, with 3 Al at 1.92 to 2.14 Å and 1 O at 2.47 Å. A 3-fold site of O is empty, 2.86 Å from the F.", "atoms_as_element_x_y_z_spin": ["F -0.65 0.75 -1.03 0.04", "Al -0.07 0.38 1.00 0.27", "Al -0.36 -2.04 0.69 0.15", "Al 2.51 -0.72 1.36 0.24", "Al -0.34 2.23 -2.20 0.00", "Al -0.36 -0.83 -2.20 0.00", "O -0.21 0.71 -3.46 0.00"]}, "spin_on_all_atoms_by_element": {"HSE06": {"Al": 0.69, "F": 0.04, "O": 0.28}, "DD-PBE0": {"Al": 0.69, "F": 0.04, "O": 0.27}, "r²SCAN": {"Al": 0.69, "F": 0.04, "O": 0.27}, "PBEsol": {"Al": 0.67, "F": 0.04, "O": 0.29}}, "isotopes": {"¹⁹F": {"I": "1/2", "γ/2π_MHz/T": 40.078, "natural_abundance_percent": 100.0, "tests_on_radicals": {"with s-like spin": {"all_electron_a_in_HSE06_MHz": 999, "VASP's_error_percent": {"HSE06": -1, "r²SCAN": 7, "PBEsol": 0}}, "with pure p spin": {"all_electron_a_in_HSE06_MHz": 153, "VASP's_error_percent": {"HSE06": 32, "r²SCAN": 205, "PBEsol": 59}}, "VASP's_error_in_b_in_HSE06_percent": 1}}, "²⁷Al": {"I": "5/2", "γ/2π_MHz/T": 11.103, "Q_barn": 0.1466, "natural_abundance_percent": 100.0, "tests_on_radicals": {"with s-like spin": {"all_electron_a_in_HSE06_MHz": 640, "VASP's_error_percent": {"HSE06": -1, "r²SCAN": -5, "PBEsol": 0}}, "with pure p spin": {"all_electron_a_in_HSE06_MHz": -118, "VASP's_error_percent": {"HSE06": 4, "r²SCAN": 11, "PBEsol": -4}}, "VASP's_error_in_b_in_HSE06_percent": 0}}, "¹⁷O": {"I": "5/2", "γ/2π_MHz/T": -5.774, "Q_barn": -0.0256, "natural_abundance_percent": 0.038, "tests_on_radicals": {"with s-like spin": {"all_electron_a_in_HSE06_MHz": -275, "VASP's_error_percent": {"HSE06": 3, "r²SCAN": 15, "PBEsol": 6}}, "with pure p spin": {"all_electron_a_in_HSE06_MHz": -58.8, "VASP's_error_percent": {"HSE06": 5, "r²SCAN": 69, "PBEsol": 19}}, "VASP's_error_in_b_in_HSE06_percent": 2}}}, "about_the_shells": "No symmetry was imposed on the runs. The approximate point group has those of the crystal's operations that keep the nearby atoms within 0.07 Å (0.2 Å in a flexible network, if its bonds match), and the main spins and their couplings within 15%, in HSE06 or on a mesh if one was run. Spins and tensors are averaged over it, since the supercell and its k-point often have less symmetry than the defect. Where they split like nuclei by more than that, the group found is too low. A shell is the nuclei of one element that lie about as far from the defect's middle and whose principal values match within about 5% of the largest, by symmetry or by chance. Its values are their mean, and its place, neighbours and axis are those of one of them. Only the defect's own atoms, those with the most spin and the most strongly coupled are given, and none that lies nearly as close to the defect's image in the next cell. The values are for one frozen structure, whose spin can be gathered on fewer atoms than ESR finds. A real centre that hops or tunnels between like distortions shows their average, and one on another of the host's sites may differ.", "approximate_point_group": "C1", "shells": [{"nucleus": "¹⁹F", "count": 1, "role": "the defect's own", "place_Å": "-0.65 0.75 -1.03", "from_the_nearest_atom_with_the_most_spin_Å": 2.14, "neighbours": "3 Al at 1.92 to 2.14 Å", "spin_on_each_atom": {"HSE06": 0.035, "DD-PBE0": 0.035, "r²SCAN": 0.035, "PBEsol": 0.035}, "spin_in_its_sphere_in_HSE06": {"s": 0.003, "p": 0.008}, "isotropic_a_MHz": {"HSE06": 315, "DD-PBE0": 312, "r²SCAN": 328, "PBEsol": 318}, "core's_part_of_a_in_HSE06_MHz": -7.68, "axial_b_MHz": {"HSE06": 22.0, "DD-PBE0": 22.5, "r²SCAN": 23.8, "PBEsol": 21.4}, "principal_values_in_HSE06_MHz": [359, 294, 292], "axis_of_b_in_HSE06": "-0.09 -0.67 0.74"}, {"nucleus": "²⁷Al", "count": 1, "place_Å": "2.51 -0.72 1.36", "from_the_nearest_atom_with_the_most_spin_Å": 2.84, "neighbours": "5 O at 1.88 to 2.04 Å", "spin_on_each_atom": {"HSE06": 0.245, "DD-PBE0": 0.248, "r²SCAN": 0.249, "PBEsol": 0.221}, "spin_in_its_sphere_in_HSE06": {"s": 0.061, "p": 0.049, "d": 0.01}, "isotropic_a_MHz": {"HSE06": 575, "DD-PBE0": 575, "r²SCAN": 577, "PBEsol": 565}, "axial_b_MHz": {"HSE06": 21.0, "DD-PBE0": 21.6, "r²SCAN": 21.5, "PBEsol": 18.0}, "principal_values_in_HSE06_MHz": [617, 554, 554], "axis_of_b_in_HSE06": "0.99 -0.14 0.01", "quadrupole_coupling_eQVzz/h_MHz": {"HSE06": -5.01, "DD-PBE0": -5.2, "r²SCAN": -5.28, "PBEsol": -4.03}, "η_in_HSE06": 0.8}, {"nucleus": "²⁷Al", "count": 1, "place_Å": "-0.36 -2.04 0.69", "from_the_nearest_atom_with_the_most_spin_Å": 2.46, "neighbours": "3 O at 1.78 to 1.84 Å and 1 Al at 2.46 Å", "spin_on_each_atom": {"HSE06": 0.151, "DD-PBE0": 0.151, "r²SCAN": 0.147, "PBEsol": 0.154}, "spin_in_its_sphere_in_HSE06": {"s": 0.029, "p": 0.032, "d": 0.012}, "isotropic_a_MHz": {"HSE06": 276, "DD-PBE0": 277, "r²SCAN": 261, "PBEsol": 278}, "axial_b_MHz": {"HSE06": 19.4, "DD-PBE0": 19.9, "r²SCAN": 20.1, "PBEsol": 17.3}, "principal_values_in_HSE06_MHz": [315, 261, 252], "axis_of_b_in_HSE06": "-0.32 0.94 -0.07", "quadrupole_coupling_eQVzz/h_MHz": {"HSE06": 13.1, "DD-PBE0": 13.3, "r²SCAN": 12.7, "PBEsol": 12.6}, "η_in_HSE06": 0.72}, {"nucleus": "²⁷Al", "count": 1, "role": "the one with the most spin in HSE06", "place_Å": "-0.07 0.38 1.00", "neighbours": "2 O at 1.82 to 1.85 Å and 1 Al at 2.46 Å", "spin_on_each_atom": {"HSE06": 0.268, "DD-PBE0": 0.271, "r²SCAN": 0.27, "PBEsol": 0.253}, "spin_in_its_sphere_in_HSE06": {"s": 0.003, "p": 0.08, "d": 0.023}, "isotropic_a_MHz": {"HSE06": 13.7, "DD-PBE0": 14.2, "r²SCAN": 37.8, "PBEsol": 29.5}, "axial_b_MHz": {"HSE06": 33.6, "DD-PBE0": 33.8, "r²SCAN": 33.4, "PBEsol": 31.9}, "principal_values_in_HSE06_MHz": [80.9, -20.6, -19.0], "axis_of_b_in_HSE06": "0.79 0.38 0.48", "quadrupole_coupling_eQVzz/h_MHz": {"HSE06": 21.8, "DD-PBE0": 22.1, "r²SCAN": 21.4, "PBEsol": 20.6}, "η_in_HSE06": 0.78}, {"nucleus": "¹⁷O", "count": 1, "place_Å": "2.40 0.76 2.77", "from_the_nearest_atom_with_the_most_spin_Å": 3.06, "neighbours": "4 Al at 1.79 to 2.04 Å", "spin_on_each_atom": {"HSE06": 0.054, "DD-PBE0": 0.054, "r²SCAN": 0.054, "PBEsol": 0.053}, "spin_in_its_sphere_in_HSE06": {"s": 0.007, "p": 0.027}, "isotropic_a_MHz": {"HSE06": -62.7, "DD-PBE0": -62.6, "r²SCAN": -65.6, "PBEsol": -66.4}, "core's_part_of_a_in_HSE06_MHz": 3.84, "axial_b_MHz": {"HSE06": -6.07, "DD-PBE0": -6.16, "r²SCAN": -6.21, "PBEsol": -5.57}, "principal_values_in_HSE06_MHz": [-74.9, -56.8, -56.6], "axis_of_b_in_HSE06": "0.56 0.59 0.58", "quadrupole_coupling_eQVzz/h_MHz": {"HSE06": -1.29, "DD-PBE0": -1.3, "r²SCAN": -1.23, "PBEsol": -1.17}, "η_in_HSE06": 0.5}, {"nucleus": "¹⁷O", "count": 1, "place_Å": "-0.69 -2.24 -1.06", "from_the_nearest_atom_with_the_most_spin_Å": 3.39, "neighbours": "3 Al at 1.78 to 1.84 Å", "spin_on_each_atom": {"HSE06": 0.032, "DD-PBE0": 0.032, "r²SCAN": 0.032, "PBEsol": 0.033}, "spin_in_its_sphere_in_HSE06": {"s": 0.005, "p": 0.016}, "isotropic_a_MHz": {"HSE06": -45.2, "DD-PBE0": -45.2, "r²SCAN": -46.3, "PBEsol": -42.9}, "core's_part_of_a_in_HSE06_MHz": 2.09, "axial_b_MHz": {"HSE06": -3.94, "DD-PBE0": -3.97, "r²SCAN": -4.14, "PBEsol": -3.93}, "principal_values_in_HSE06_MHz": [-53.1, -41.5, -41.0], "axis_of_b_in_HSE06": "-0.05 0.70 0.72", "quadrupole_coupling_eQVzz/h_MHz": {"HSE06": 2.69, "DD-PBE0": 2.69, "r²SCAN": 2.54, "PBEsol": 2.48}, "η_in_HSE06": 0.17}, {"nucleus": "¹⁷O", "count": 1, "place_Å": "2.89 0.73 0.20", "from_the_nearest_atom_with_the_most_spin_Å": 3.09, "neighbours": "3 Al at 1.75 to 1.89 Å", "spin_on_each_atom": {"HSE06": 0.037, "DD-PBE0": 0.038, "r²SCAN": 0.037, "PBEsol": 0.036}, "spin_in_its_sphere_in_HSE06": {"s": 0.004, "p": 0.021}, "isotropic_a_MHz": {"HSE06": -37.6, "DD-PBE0": -37.6, "r²SCAN": -39.4, "PBEsol": -41.0}, "core's_part_of_a_in_HSE06_MHz": 3.15, "axial_b_MHz": {"HSE06": -4.74, "DD-PBE0": -4.84, "r²SCAN": -4.8, "PBEsol": -4.05}, "principal_values_in_HSE06_MHz": [-47.0, -32.8, -32.8], "axis_of_b_in_HSE06": "0.77 0.53 -0.35", "quadrupole_coupling_eQVzz/h_MHz": {"HSE06": 2.78, "DD-PBE0": 2.81, "r²SCAN": 2.63, "PBEsol": 2.51}, "η_in_HSE06": 0.33}, {"nucleus": "¹⁷O", "count": 1, "place_Å": "-1.61 -2.24 2.03", "from_the_nearest_atom_with_the_most_spin_Å": 3.21, "neighbours": "4 Al at 1.84 to 2.00 Å", "spin_on_each_atom": {"HSE06": 0.026, "DD-PBE0": 0.026, "r²SCAN": 0.026, "PBEsol": 0.026}, "spin_in_its_sphere_in_HSE06": {"s": 0.004, "p": 0.014}, "isotropic_a_MHz": {"HSE06": -33.2, "DD-PBE0": -33.5, "r²SCAN": -33.8, "PBEsol": -30.1}, "core's_part_of_a_in_HSE06_MHz": 1.92, "axial_b_MHz": {"HSE06": -3.33, "DD-PBE0": -3.37, "r²SCAN": -3.48, "PBEsol": -3.28}, "principal_values_in_HSE06_MHz": [-39.9, -30.0, -29.8], "axis_of_b_in_HSE06": "-0.43 -0.63 0.65", "quadrupole_coupling_eQVzz/h_MHz": {"HSE06": -0.72, "DD-PBE0": -0.72, "r²SCAN": -0.69, "PBEsol": -0.68}, "η_in_HSE06": 0.36}], "agreement_between_methods": {"about": "Each is against HSE06. The overlap is 1 − Σ|s − s′|/Σ(|s| + |s′|) over all atoms, and is 1 where their spins are the same. The counts and the mean are over the shells above that have a principal value of 5 MHz or more in HSE06, and the mean is of the changes' sizes, in the principal value whose axis lies nearest to that of HSE06's largest.", "DD-PBE0": {"overlap_of_the_atoms'_spins": 0.99, "shells_with_the_same_sign_of_a": "8 of 8", "same_strongest_shell": true, "mean_change_in_the_largest_principal_value_percent": 1}, "r²SCAN": {"overlap_of_the_atoms'_spins": 0.99, "shells_with_the_same_sign_of_a": "8 of 8", "same_strongest_shell": true, "mean_change_in_the_largest_principal_value_percent": 6}, "PBEsol": {"overlap_of_the_atoms'_spins": 0.96, "shells_with_the_same_sign_of_a": "8 of 8", "same_strongest_shell": true, "mean_change_in_the_largest_principal_value_percent": 5}}, "host_crystal": {"space_group": "C2/m", "primitive_cell_Å": ["0.0000 2.9100 0.0000", "-1.3533 0.0000 5.4554", "5.9045 -1.4550 -0.0128"], "supercell_matrix": [[4, -1, 0], [1, -1, -2], [3, 2, 1]], "nearest_image_Å": 12.9}, "run_times": ["a rough start in PBEsol or PBEsol+U, an HSE06 relaxation, and the couplings in HSE06 and then in the three other methods, in VASP (189 atoms): 3,139 s on 16 vCPUs (AMD EPYC)."]}